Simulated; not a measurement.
{"formula": "BaSr2GaO", "space_group": "P4/mmm", "property": "magnetic moments under pressure", "method": {"name": "r²SCAN+rVV10, from cells of slightly less and more volume with the shape and atoms relaxed, at 0 K", "program": "dft", "known_error": "In our tests of r²SCAN on three strongly magnetic metals, the net moment's fall with pressure was within 12% of the measured one in two of them, but three times too small in YFe₂, and in 29 crystals whose d ln m/d ln V was 1 or more, another meta-GGA found no magnetic order in half, and typically differed by a factor of two in the rest."}, "notes": ["The remaining notes are on the crystal's structure and ground state.", "r²SCAN+rVV10 can give a metal moments that are too large, or that the real one lacks, and can choose the wrong order."], "caution": "The crystal's structure or ground state is in some doubt; see the notes after the results.", "structure": {"cell": {"a": 5.091, "c": 5.444}, "sites": [["Ba", "1a", 0, 0, 0], ["Sr", "2e", 0, 0.5, 0.5], ["Ga", "1c", 0.5, 0.5, 0], ["O", "1b", 0, 0, 0.5]], "relaxed_in": "r²SCAN+rVV10", "starting_structure": "a calculated one from the Alexandria database"}, "values": {"log_moment_slope_with_log_volume": 1.6, "hydrostatic_bulk_modulus_GPa": 40.6}, "ground_state": {"method": "r²SCAN+rVV10", "program": "dft", "energy_above_hull_meV_per_atom": 61, "magnetic_order": "antiferromagnetic"}, "notes_on_the_results": {"notes": ["With 2% less and more volume (steps of 0.02 in ln V), and the shape and atoms relaxed, in the same magnetic order, the pressure changes by +0.84 and −0.78 GPa, which is a bulk modulus of 40.6 GPa. Each 1% of volume changes a by 0.31% and c by 0.39%.", "The integral of the spin density's size, which is 0.16 μB per atom, changes by −3.60% when squeezed and by +2.80% when stretched, so d ln m/d ln V is 1.60.", "The remaining notes are on the crystal's structure and ground state.", "In its magnetic order, a distortion strains the crystal by up to 0.8% and shifts atoms by up to 0.01 Å, which is averaged out in the structure that is given."]}, "run_times": {"this_property": ["r²SCAN+rVV10 relaxation in a fixed cell, 8 runs (20 atoms, 180 k-points, spin-polarised): from 31 s (1 step) to 2.4 min (2 steps) on 16 vCPUs, summing to 13 min."]}}